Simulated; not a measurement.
{"formula": "Na3SeF", "space_group": "Pm-3m", "property": "band gap", "method": {"name": "HSE06, without phonons or spin–orbit coupling, but for the values that name the coupling", "program": "dft", "known_error": "In our tests on 150 semiconductors to which it gave 1 to 4 eV, HSE06 missed the measured gap by 0.3 eV on average, and was up to about 1 eV too narrow in ionic ones."}, "values": {"band_gap_eV": 3.25, "gap_type": "indirect", "valence_top_at": "M", "conduction_bottom_at": "Γ", "least_direct_gap_eV": 3.45, "least_direct_gap_at": "Γ", "band_gap_with_spin_orbit_eV": 3.24}, "structure": {"cell": {"a": 4.478}, "sites": [["Na", "3c", 0, 0.5, 0.5], ["Se", "1a", 0, 0, 0], ["F", "1b", 0.5, 0.5, 0.5]], "relaxed_in": "r²SCAN", "starting_structure": "a calculated one from the Alexandria database"}, "ground_state": {"method": "r²SCAN", "program": "dft", "energy_above_hull_meV_per_atom": 17, "band_gap_eV": 2.96, "magnetic_order": "none"}, "notes_on_the_results": {"notes": ["The gap with spin–orbit coupling is HSE06's, less the 0.01 eV that the coupling takes from the gap in r²SCAN on this structure."]}, "run_times": {"this_property": ["HSE06 single point with band energies (5 atoms, 5×5×5 k-mesh, bands at 2 k-points): 11 s on 16 vCPUs (Intel Xeon).", "r²SCAN+SOC single point with band energies (5 atoms, 5×5×5 k-mesh, with a search for the band edges over many further k-points): 5 s on 16 vCPUs (Intel Xeon).", "Together these used 4.3 vCPU-minutes.", "Of these, the runs added for a study of the band edges with spin–orbit coupling (methods run: r²SCAN+SOC) used 80 vCPU-seconds.", "A calculation may also rest on runs that weren't added for it."]}}